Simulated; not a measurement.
{"title": "On amorphous HfF₄, one Hf atom takes 4 NMe₂ in exchange for the surface's halide", "sort": "ligand exchange", "process": "A model of a step in thermal atomic layer etching. Materials and reagents are varied systematically, so this pair needn't be a known or workable etch.", "surface": "amorphous HfF₄. The reacting atom is one of the top Hf atoms, chosen for its low coordination. It starts with 6 F as neighbours, of which 2 F are terminal.", "notation": "Each energy is that of its equation's right side less the left, so it's negative where energy is released. What isn't in square brackets is a gas. NMe₂ is dimethylamide.", "series": [{"series": "On fluorides and fluorinated surfaces, a metal atom takes 4 NMe₂ in exchange for the surface's halide", "what_changes": "the surface", "here": "amorphous HfF₄"}, {"series": "On surfaces of HfF₄, a metal atom takes 4 NMe₂ in exchange for the surface's halide", "what_changes": "the face or the site", "here": "amorphous HfF₄"}, {"series": "On amorphous HfF₄, one Hf atom takes 4 of an anionic ligand in exchange for the surface's halide", "what_changes": "the ligand", "here": "NMe₂"}, {"series": "On amorphous HfF₄, one Hf atom takes one NMe₂ after another", "what_changes": "their number", "here": 4}, {"series": "On fluorides and fluorinated surfaces, a metal atom takes as many NMe₂ as its valence", "what_changes": "the surface", "here": "amorphous HfF₄"}], "method": {"slab": "The slab is the lowest of 16 melts that were quenched within about 25 ps by the learned potential PET-MAD with D3(BJ). Both its sides were relaxed in r²SCAN+rVV10 before its lowest atoms were held. For this record DFT relaxed all but the 41 held atoms of the slab's 105 (Hf₂₁F₈₄), in a periodic cell of 11.80 by 11.80 Å at 90° (1.39 nm²) that is 30 Å high.", "dft": "Plane-wave PAW DFT in our DFT code, with a cutoff of 570 eV (around which the plane waves fade out), the Γ point alone, Gaussian smearing of 0.02 eV and a dipole correction. Each gas is one molecule in a box, at the same cutoff. Structures were converged on r²SCAN+rVV10's own forces, to 0.03 eV/Å unless a doubt says otherwise, by our optimiser, in which a learned potential only chooses the next point. Each energy is then a single point with a search for lower electronic states, magnetic ones included. The values in HSE06-D3(BJ), rev-vdW-DF2, RPBE and ωB97M-V are such single points on r²SCAN+rVV10's structures, and not those methods' own minima or saddles. RPBE has no dispersion term, so can put a state that dispersion binds, as it does a large adsorbed molecule, far too high.", "search": "Each changed surface was searched with the potential PET-MAD-S 1.6, learned from r²SCAN without spin, with D3(BJ) added, in 432 to 624 relaxations from random starts, short hot dynamics, ligands placed anew and hops of anions. Only forms in which every ligand is whole and bonded to the reacting atom, and no other metal atom has moved by over 1.6 Å, were counted. Those counts include a deeper search, from new starts and with more moves of anions, for the surface with 3 NMe₂ on its Hf atom and 3 F fewer, the surface with 4 NMe₂ on its Hf atom and 4 F fewer and the surface without its Hf atom and 4 F. Molecules' shapes and spins were searched with the learned potential OrbMol-v2. DFT relaxed the lowest one or few of each, and its own lowest is given. A lower form may exist."}, "known_errors": ["This sort missed our check against the temperatures at which chlorosilanes and TiCl₄ begin to etch fluoride powders, which tests only an order. Over 17 cases, the energy of an atom's whole removal from one flat face in r²SCAN+rVV10 put 28 of 38 like pairs (74%) in the measured order, where the mark was 75% and chance gives 50%. Those cases rest on seven slabs, and no other ligand or sort of surface was tested.", "A search with twice the effort and another seed led DFT to a form of one of the changed surfaces over 0.1 eV lower in 11 of 46 repeated cases (by up to 1.33 eV). Those repeats were made without any deeper search. On halides, slabs with 1.5 to 2.1 times the atoms changed 12 cases' energies by 0.076 eV on average (2.1% of their mean size), and by at most 0.22. VASP, on the same structures and where it found the same total moments, changed 26 cases' energies by 0.035 eV on average (1.3% of their mean size), and by at most 0.18. A finer k-mesh changed 24 cases' energies by 0.007 eV on average (0.2% of their mean size), and by at most 0.08.", "With two or more ligands on the atom, one search alone can miss a far lower form. ", "Molecules and crystals passed our check of the changes between like cases, against measured or tabulated enthalpies, which include the vibrations that these energies lack. r²SCAN+rVV10's mean errors, with their shares of the enthalpies' mean size, were 0.17 eV (5%) for 19 sublimations of halides, 0.10 eV (9%) for 13 gaseous dimers and adducts, 0.31 eV (33%) for 9 gas reactions that each exchange two to four F for Cl (half of it from InF₃ alone) and 0.33 eV (35%) for 4 reactions that form gaseous acetylacetonates. In the first two groups its values mostly lie above the enthalpies. On r²SCAN+rVV10's structures the four shares were 4, 8, 50 and 52% in HSE06-D3(BJ); 11, 10, 39 and 46% in rev-vdW-DF2; 43, 42, 41 and 53% in RPBE; 4, 5, 35 and 24% in ωB97M-V.", "Energies are electronic ones, extrapolated to no smearing, with no zero-point, thermal or entropy terms and no spin–orbit coupling. They hold for this slab and coverage, and the slab's size wasn't varied for this case.", "These are differences between minima. No barrier was calculated, nor any decomposition of the ligands, and each gas is the one written molecule, though some would condense or form larger ones."], "doubts": ["An amorphous surface has many unlike sites, and this is one site of one small model."], "values": [{"quantity": "energy to take up the last ligand from its acid", "definition": "[the surface with 3 NMe₂ on its Hf atom and 3 F fewer] + HNMe₂ → [the surface with 4 NMe₂ on its Hf atom and 4 F fewer] + HF", "eV": {"r²SCAN+rVV10": 2.2, "HSE06-D3(BJ)": 1.71, "rev-vdW-DF2": 1.68, "RPBE": 0.78, "ωB97M-V": 2.19}, "agreement": "The 4 methods with dispersion agree on the sign, and span 0.52 eV, or 24% of r²SCAN+rVV10's value. RPBE, without dispersion, has the same sign as r²SCAN+rVV10."}, {"quantity": "energy for the atom to leave with its ligands", "definition": "[the surface with 4 NMe₂ on its Hf atom and 4 F fewer] → [the surface without its Hf atom and 4 F] + Hf(NMe₂)₄", "eV": {"r²SCAN+rVV10": 2.55, "HSE06-D3(BJ)": 2.56, "rev-vdW-DF2": 2.06, "RPBE": 0.06, "ωB97M-V": 2.61}, "agreement": "The 4 methods with dispersion agree on the sign, and span 0.55 eV, or 22% of r²SCAN+rVV10's value. RPBE, without dispersion, has the same sign as r²SCAN+rVV10."}, {"quantity": "energy for the atom to leave as its plain halide", "definition": "[the starting surface] → [the surface without its Hf atom and 4 F] + HfF₄", "eV": {"r²SCAN+rVV10": 3.0, "HSE06-D3(BJ)": 2.72, "rev-vdW-DF2": 2.23, "ωB97M-V": 3.05}}, {"quantity": "energy of the whole removal from this site", "definition": "[the starting surface] + 4 HNMe₂ → [the surface without its Hf atom and 4 F] + Hf(NMe₂)₄ + 4 HF", "eV": {"r²SCAN+rVV10": 7.77, "HSE06-D3(BJ)": 7.23, "rev-vdW-DF2": 6.79, "RPBE": 5.92, "ωB97M-V": 7.77}, "agreement": "The 4 methods with dispersion agree on the sign, and span 0.98 eV, or 13% of r²SCAN+rVV10's value. RPBE, without dispersion, has the same sign as r²SCAN+rVV10."}, {"quantity": "energy to take up the last ligand from another reagent", "definition": "[the surface with 3 NMe₂ on its Hf atom and 3 F fewer] + Ga(NMe₂)₃ → [the surface with 4 NMe₂ on its Hf atom and 4 F fewer] + GaF(NMe₂)₂", "eV": {"r²SCAN+rVV10": 1.47, "HSE06-D3(BJ)": 1.03, "rev-vdW-DF2": 0.99, "RPBE": -0.13, "ωB97M-V": 1.49}, "agreement": "The 4 methods with dispersion agree on the sign, and span 0.50 eV, or 34% of r²SCAN+rVV10's value. RPBE, without dispersion, has the opposite sign to r²SCAN+rVV10."}, {"quantity": "energy of the whole removal from this site by that reagent", "definition": "[the starting surface] + 4 Ga(NMe₂)₃ → [the surface without its Hf atom and 4 F] + Hf(NMe₂)₄ + 4 GaF(NMe₂)₂", "eV": {"r²SCAN+rVV10": 4.83, "HSE06-D3(BJ)": 4.5, "rev-vdW-DF2": 4.02, "RPBE": 2.28, "ωB97M-V": 4.98}, "agreement": "The 4 methods with dispersion agree on the sign, and span 0.96 eV, or 20% of r²SCAN+rVV10's value. RPBE, without dispersion, has the same sign as r²SCAN+rVV10."}], "notes": ["In the search for the surface with 3 NMe₂ on its Hf atom and 3 F fewer, the learned potential met a form 0.46 eV below its own lowest, in which a ligand was no longer bonded to the reacting atom, and which DFT didn't calculate. That form was passed over, so the state may be metastable.", "In the search for the surface with 4 NMe₂ on its Hf atom and 4 F fewer, the learned potential met a form 0.31 eV below its own lowest, in which a ligand was no longer bonded to the reacting atom, and which DFT didn't calculate. That form was passed over, so the state may be metastable.", "With 4 NMe₂, the Hf atom has moved 4.4 Å from its site, and is already partly removed."], "states": {"about": "All of these are r²SCAN+rVV10's, unless a key names another method. An atom's number is its place in the cell, and a bonded neighbour is any atom within about 1.3 times the sum of the covalent radii. A slab's gap and edges are those of the whole thin slab at its k-points, surface states and underside included, so they aren't the material's own. Where a molecule has no bound empty level, its LUMO is a state of its box. The dipole is the whole cell's, and is positive where its positive end is on top. Numbers differ from state to state. Positions are those of the reacting atom, its ligands and their bonded neighbours, or of the atoms around a vacancy, with the vacuum along +z.", "each": [{"state": "the starting surface", "formula": "Hf₂₁F₈₄", "bonded_neighbours_Å": {"Hf101": "F58 1.88, F29 1.88, F81 2.06, F43 2.08, F40 2.08, F64 2.14"}, "bonds_that_tie_it_to_the_surface_Å": {"Hf101": [2.06, 2.08, 2.08, 2.14]}, "bader_charges_e": {"Hf101": 2.89}, "gap_eV": {"r²SCAN+rVV10": 6.51, "HSE06-D3(BJ)": 8.09}, "band_edges_from_the_vacuum_eV": {"r²SCAN+rVV10": {"highest_filled": -10.42, "lowest_empty": -3.9}, "HSE06-D3(BJ)": {"highest_filled": -11.54, "lowest_empty": -3.45}}, "dipole_e_Å": 0.31, "positions_Å": "F29 11.54 6.23 16.30; F40 10.16 8.56 15.70; F43 10.86 7.35 13.63; F58 8.60 5.91 16.45; F64 8.46 6.97 13.86; F81 10.44 4.86 14.20; Hf101 9.96 6.53 15.32"}, {"state": "the surface with 3 NMe₂ on its Hf atom and 3 F fewer", "formula": "Hf₂₁C₆H₁₈N₃F₈₁", "other_starts_relaxed_by_dft_lie_higher_by_eV": [0.1, 0.1, 0.1], "bonded_neighbours_Å": {"Hf98": "N103 1.98, N121 2.00, N112 2.30, F42 2.20, F62 2.22, F29 2.24, C104 2.62"}, "bonds_that_tie_it_to_the_surface_Å": {"Hf98": [2.2, 2.22, 2.24]}, "ligands'_bonds_to_metal_atoms_Å": ["NMe₂: N103–Hf98 1.98, C104–Hf98 2.62", "NMe₂: N112–Hf87 2.23, N112–Hf98 2.30", "NMe₂: N121–Hf98 2.00"], "rise_from_its_starting_place_Å": 0.23, "bader_charges_e": {"Hf98": 2.55, "N103": -1.24, "N112": -1.27, "N121": -1.25, "sum over the ligands": -1.49}, "gap_eV": {"r²SCAN+rVV10": 3.06, "HSE06-D3(BJ)": 4.12}, "dipole_e_Å": 1.22}, {"state": "the surface with 4 NMe₂ on its Hf atom and 4 F fewer", "formula": "Hf₂₁C₈H₂₄N₄F₈₀", "other_starts_relaxed_by_dft_lie_higher_by_eV": [0.08, 0.25, 0.27, 0.33, 0.34, 0.34], "bonded_neighbours_Å": {"Hf97": "F39 1.92, F41 2.27, N129 2.03, N102 2.04, N111 2.42, N120 2.44"}, "bonds_that_tie_it_to_the_surface_Å": {"Hf97": [2.27]}, "ligands'_bonds_to_metal_atoms_Å": ["NMe₂: N102–Hf97 2.04", "NMe₂: N111–Hf86 2.11, N111–Hf97 2.42", "NMe₂: N120–Hf86 2.11, N120–Hf97 2.44", "NMe₂: N129–Hf97 2.03"], "rise_from_its_starting_place_Å": 2.93, "bader_charges_e": {"Hf97": 2.56, "N102": -1.26, "N111": -1.3, "N120": -1.29, "N129": -1.25, "sum over the ligands": -2.14}, "gap_eV": {"r²SCAN+rVV10": 1.81, "HSE06-D3(BJ)": 2.83}, "band_edges_from_the_vacuum_eV": {"r²SCAN+rVV10": {"highest_filled": -4.97, "lowest_empty": -3.16}, "HSE06-D3(BJ)": {"highest_filled": -5.59, "lowest_empty": -2.75}}, "dipole_e_Å": 0.85, "positions_Å": "F39 10.71 9.24 19.60; F41 13.01 9.38 16.21; Hf86 11.40 10.28 15.40; Hf97 12.05 9.04 18.24; N102 12.48 7.06 18.52; C103 13.78 6.48 18.25; C104 11.53 6.06 18.93; H105 13.72 5.73 17.44; H106 14.18 5.96 19.13; H107 14.50 7.24 17.96; H108 11.38 5.28 18.17; H109 10.56 6.51 19.16; H110 11.87 5.54 19.84; N111 11.35 11.16 17.32; C112 12.42 12.17 17.24; C113 10.21 11.75 18.03; H114 13.23 11.84 16.58; H115 12.88 12.33 18.22; H116 12.04 13.12 16.86; H117 9.47 11.00 18.29; H118 9.74 12.55 17.44; H119 10.55 12.20 18.97; N120 10.49 8.67 16.40; C121 9.06 8.93 16.65; C122 10.64 7.26 15.98; H123 8.73 8.56 17.62; H124 8.46 8.45 15.87; H125 8.83 10.00 16.61; H126 10.17 6.60 16.71; H127 11.70 6.99 15.93; H128 10.17 7.09 15.02; N129 13.83 9.78 18.89; C130 13.99 9.62 20.33; C131 15.03 10.28 18.28; H132 13.07 9.22 20.79; H133 14.20 10.58 20.82; H134 14.80 8.93 20.57; H135 14.91 10.35 17.20; H136 15.89 9.63 18.49; H137 15.29 11.29 18.65"}, {"state": "HNMe₂", "formula": "C₂H₇N", "bonded_neighbours_Å": {"H1": "N2 1.01"}, "bader_charges_e": {"H1": 0.34, "N2": -1.03}}, {"state": "HF", "formula": "HF", "bonded_neighbours_Å": {"H1": "F2 0.92"}, "bader_charges_e": {"H1": 0.72, "F2": -0.72}}, {"state": "the surface without its Hf atom and 4 F", "formula": "Hf₂₀F₈₀", "other_starts_relaxed_by_dft_lie_higher_by_eV": [0.06, 0.06, 0.12, 0.28], "bonded_neighbours_Å": {"F39": "Hf86 2.06, Hf93 2.19", "F60": "Hf91 1.89", "Hf86": "F40 1.87, F39 2.06, F75 2.07, F38 2.09, F29 2.10, F41 2.11, F4 2.19", "Hf85": "F17 2.03, F23 2.03, F69 2.04, F49 2.05, F10 2.07, F77 2.08, F63 2.14", "Hf91": "F60 1.89, F30 1.95, F72 2.06, F28 2.10, F66 2.12, F59 2.15, F26 2.18", "F54": "Hf88 1.89", "F77": "Hf85 2.08, Hf99 2.17", "Hf88": "F34 1.89, F54 1.89, F79 2.11, F19 2.13, F64 2.19, F72 2.19, F8 2.30"}, "gap_eV": {"r²SCAN+rVV10": 6.17, "HSE06-D3(BJ)": 7.77}, "dipole_e_Å": 0.2, "positions_Å": "F39 10.83 -3.71 14.05; F54 17.35 -6.09 15.37; F60 8.37 -4.95 13.74; F77 12.93 -8.37 13.70; Hf85 11.38 -7.84 12.42; Hf86 11.46 -1.85 14.67; Hf88 15.67 -5.58 14.66; Hf91 7.07 -4.49 12.45"}, {"state": "Hf(NMe₂)₄", "formula": "HfC₈H₂₄N₄", "bonded_neighbours_Å": {"Hf1": "N29 2.03, N11 2.03, N20 2.03, N2 2.03"}, "bader_charges_e": {"Hf1": 2.4, "N2": -1.27, "N11": -1.27, "N20": -1.27, "N29": -1.27}, "homo_lumo_gap_eV": {"r²SCAN+rVV10": 4.46, "HSE06-D3(BJ)": 4.8}, "positions_Å": "Hf1 9.56 9.47 10.05; N2 10.56 7.93 9.18; C3 10.69 7.58 7.78; C4 11.19 6.97 10.05; H5 10.24 6.60 7.56; H6 11.75 7.52 7.48; H7 10.20 8.32 7.15; H8 10.77 5.96 9.92; H9 11.06 7.25 11.10; H10 12.28 6.90 9.86; N11 8.38 8.76 11.55; C12 8.25 9.18 12.92; C13 7.56 7.60 11.25; H14 8.55 8.39 13.62; H15 7.21 9.45 13.17; H16 8.88 10.05 13.12; H17 7.82 6.74 11.89; H18 7.69 7.29 10.21; H19 6.49 7.81 11.41; N20 10.90 10.79 10.82; C21 10.40 12.10 11.22; C22 12.33 10.69 10.99; H23 9.31 12.16 11.06; H24 10.86 12.91 10.64; H25 10.59 12.30 12.28; H26 12.63 10.84 12.04; H27 12.87 11.44 10.39; H28 12.68 9.70 10.68; N29 8.40 10.40 8.66; C30 6.96 10.43 8.51; C31 9.07 11.23 7.68; H32 6.65 10.08 7.52; H33 6.56 11.45 8.63; H34 6.48 9.80 9.27; H35 8.75 12.29 7.75; H36 8.86 10.90 6.65; H37 10.15 11.21 7.83"}, {"state": "HfF₄", "formula": "HfF₄", "bonded_neighbours_Å": {"Hf1": "F5 1.89, F2 1.89, F4 1.89, F3 1.89"}, "bader_charges_e": {"Hf1": 2.78, "F5": -0.69}}, {"state": "Ga(NMe₂)₃", "formula": "GaC₆H₁₈N₃", "bonded_neighbours_Å": {"Ga1": "N11 1.81, N20 1.81, N2 1.81"}, "bader_charges_e": {"Ga1": 1.65, "N20": -1.27}}, {"state": "GaF(NMe₂)₂", "formula": "GaC₄H₁₂N₂F", "bonded_neighbours_Å": {"Ga1": "F2 1.76, N3 1.79, N12 1.79"}, "bader_charges_e": {"Ga1": 1.75, "F2": -0.75, "N12": -1.28}}]}, "run_times": ["r²SCAN+rVV10 relaxation in our DFT code, with the learned potential PET-MAD choosing the steps, 22 runs (100 to 137 atoms): 50 to 601 s each on 16 vCPUs (AMD EPYC, Intel Xeon).", "r²SCAN+rVV10 single point in our DFT code, with a search for lower electronic states, 22 runs (100 to 137 atoms): 89 to 973 s each on 16 vCPUs (AMD EPYC, AMD EPYC 9755, Intel Xeon).", "search for low forms with the learned potential PET-MAD and D3(BJ), 11 runs (100 to 137 atoms): 999 to 5,305 s each on 16 vCPUs (AMD EPYC, Intel Xeon).", "search for low forms with the learned potential PET-MAD and D3(BJ) (105 atoms): 1,984 s on 32 vCPUs (AMD EPYC).", "rev-vdW-DF2 single point in our DFT code, with a search for lower electronic states, 5 runs (100 to 137 atoms): 50 to 150 s each on 16 vCPUs (AMD EPYC, AMD EPYC 9755).", "RPBE single point in our DFT code, with a search for lower electronic states, 5 runs (100 to 137 atoms): 32 to 163 s each on 16 vCPUs (AMD EPYC, Intel Xeon).", "HSE06-D3(BJ) single point in our DFT code, with a search for lower electronic states (105 atoms): 20 s on one H200.", "ωB97M-V single point in our DFT code, with a search for lower electronic states (105 atoms): 47 s on one H200.", "HSE06-D3(BJ) single point in our DFT code, with a search for lower electronic states, 2 runs (129 to 137 atoms): 22 to 27 s each on one H100.", "ωB97M-V single point in our DFT code, with a search for lower electronic states, 2 runs (129 to 137 atoms): 51 to 68 s each on one H100.", "search for a molecule's low forms with the learned potential OrbMol-v2, 6 runs (2 to 37 atoms): 16 to 178 s each on 8 vCPUs (AMD EPYC, Intel Xeon).", "r²SCAN+rVV10 relaxation of a molecule in our DFT code, with the learned potential OrbMol-v2 choosing the steps, 6 runs (2 to 37 atoms): 12 to 117 s each on 16 vCPUs (AMD EPYC, Intel Xeon).", "r²SCAN+rVV10 single point of a molecule in our DFT code, with a search for lower electronic states, 3 runs (2 to 10 atoms): 32 to 57 s each on 8 vCPUs (AMD EPYC).", "rev-vdW-DF2 single point of a molecule in our DFT code, with a search for lower electronic states, 3 runs (2 to 10 atoms): 18 to 26 s each on 8 vCPUs (AMD EPYC).", "RPBE single point of a molecule in our DFT code, with a search for lower electronic states, 3 runs (2 to 10 atoms): 9 to 13 s each on 8 vCPUs (AMD EPYC).", "HSE06-D3(BJ) single point of a molecule in our DFT code, with a search for lower electronic states, 2 runs (2 to 10 atoms): 19 to 29 s each on 8 vCPUs (AMD EPYC).", "ωB97M-V single point of a molecule in our DFT code, with a search for lower electronic states, 2 runs (2 to 10 atoms): 66 to 83 s each on 8 vCPUs (AMD EPYC).", "HSE06-D3(BJ) single point in our DFT code, with a search for lower electronic states, 2 runs (100 atoms): 699 to 877 s each on 16 vCPUs (Intel Xeon).", "ωB97M-V single point in our DFT code, with a search for lower electronic states, 2 runs (100 atoms): 3,264 to 3,282 s each on 16 vCPUs (Intel Xeon).", "r²SCAN+rVV10 single point of a molecule in our DFT code, with a search for lower electronic states, 3 runs (20 to 37 atoms): 36 to 204 s each on 16 vCPUs (AMD EPYC, Intel Xeon).", "rev-vdW-DF2 single point of a molecule in our DFT code, with a search for lower electronic states, 3 runs (20 to 37 atoms): 24 to 90 s each on 16 vCPUs (AMD EPYC, Intel Xeon).", "RPBE single point of a molecule in our DFT code, with a search for lower electronic states, 3 runs (20 to 37 atoms): 15 to 30 s each on 16 vCPUs (AMD EPYC).", "HSE06-D3(BJ) single point of a molecule in our DFT code, with a search for lower electronic states, 4 runs (5 to 37 atoms): 11 to 15 s each on one H200.", "ωB97M-V single point of a molecule in our DFT code, with a search for lower electronic states, 3 runs (20 to 37 atoms): 17 to 39 s each on one H200.", "ωB97M-V single point of a molecule in our DFT code, with a search for lower electronic states (5 atoms): 17 s on one H100."]}